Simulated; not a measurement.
{"formula": "YCo3Si2", "space_group": "Imma", "property": "relaxed structure and formation energy", "method": {"name": "r²SCAN", "program": "dft", "known_error": "On alloys and other crystals with few anions or none in our tests, it missed measured formation enthalpies by 0.05 eV per atom and volumes by 1.5% on average. Its competing phases and elements may have used any of our builds. Put on one zero, their energies agreed within 0.13 meV per atom in nine of ten, but about one magnetic run in fifty ended in another state."}, "notes": ["A learned potential took the relaxation's first steps, and DFT finished it. No distortion of lower symmetry was looked for, except any that an order of spins or orbitals brings, so the crystal may be unstable against one.", "The hull is built from a list of measured and predicted phases of these elements, in the same method. Most of those were relaxed by a learned potential and then loosely by DFT, which in a few left the potential's cell as it was.", "In our tests the cohesive energies of 22 transition metals missed by 0.4 eV per atom on average, and a compound carries its elements' errors in proportion.", "The states at the Fermi level are averaged over about 0.1 eV.", "A label such as Co1 counts that element's sites, in the structure's order.", "The formation energy is relative to hcp Y (ferromagnetic in r²SCAN, unlike the real metal; the moments lower that metal by about 40 meV per Y atom), ferromagnetic fcc Co (lower in r²SCAN than its usual form) and diamond Si.", "Our list of phases has no other structure of this formula, so none was compared.", "r²SCAN puts the magnetic metals Cr, Fe and Co too low in energy beside many of their compounds, so one that has been made can seem unstable, most of all where that element is among its competing phases. In our tests, the formation energies of CoSb, Co₂P, Zr₂Co, HfCo₂, FeGe, FeSi and Cr₃Si lay about 0.1 to 0.2 eV per atom above measured ones, but those of Pt's alloys with Cr or Fe (CrPt₃, FePt, FePt₃ and Fe₃Pt) lay about as far below."], "values": {"formation_energy_eV_per_atom": -0.608, "energy_above_hull_meV_per_atom": 26, "cohesive_energy_eV_per_atom": 5.21, "band_gap_eV": 0.0, "states_at_fermi_level_per_eV_per_atom": 0.28, "unenhanced_sommerfeld_coefficient_mJ_per_K2_per_mol_of_atoms": 0.67, "density_g_per_cm3": 6.7, "volume_Å3_per_atom": 13.29, "magnetic_order": "none", "dimensions_of_bonding": 3, "is_polar": false, "nearest_neighbours_Å": {"Co–Si": 2.27, "Y–Co": 2.94}, "neighbours": {"Y": "12 Co at 2.94 to 3.29 Å, 6 Si (2 at 2.97, 2 at 3.00 and 2 at 3.08 Å) and 2 Y at 3.41 Å", "Co1": "4 Si at 2.30 Å, 4 Co at 2.61 Å and 4 Y (2 at 2.97 and 2 at 3.25 Å)", "Co2": "4 Si (2 at 2.27 and 2 at 2.28 Å), 4 Co (2 at 2.61 and 2 at 2.63 Å) and 4 Y (2 at 2.94 and 2 at 3.29 Å) [1 more Co at 3.02 Å]", "Si": "6 Co (2 at 2.27, 2 at 2.28 and 2 at 2.30 Å), 1 Si at 2.57 Å and 3 Y (1 at 2.97, 1 at 3.00 and 1 at 3.08 Å) [1 more Si at 3.07 Å]"}, "lowest_mixture_of_other_formulas": [{"formula": "YCo2Si2", "space_group": "I4/mmm", "share_of_atoms": 0.833, "formation_energy_eV_per_atom": -0.76, "structure_is_from": "the Materials Project"}, {"formula": "Co", "share_of_atoms": 0.167}], "energy_above_that_mixture_meV_per_atom": 26}, "structure": {"cell": {"a": 6.79, "b": 9.01, "c": 5.214}, "sites": [["Y", "4e", 0, 0.25, 0.7174], ["Co", "4c", 0.25, 0.25, 0.25], ["Co", "8f", 0.2778, 0, 0], ["Si", "8h", 0, 0.0798, 0.2041]], "relaxed_in": "r²SCAN", "before_relaxation": {"source": "a guess, made by putting other elements into another crystal's structure, and relaxing or resizing it with learned potentials", "space_group": "Imma", "cell": {"a": 6.817, "b": 8.987, "c": 5.206}, "sites": [["Y", "4e", 0, 0.25, 0.7165], ["Co", "4c", 0.25, 0.25, 0.25], ["Co", "8f", 0.2776, 0, 0], ["Si", "8h", 0, 0.08, 0.2037]]}}, "notes_on_the_results": {"notes": ["The relaxed crystal is itself among the listed phases, one built by analogy with a form of ErCo₃Si₂.", "No lower state came from starting with parallel or opposed spins.", "Its electrons could fill whole bands, but these overlap the next by at least 0.74 eV."]}, "run_times": {"relaxation_and_ground_state": ["The learned potential PET-OMat, first guess at the structure, which DFT may not use (12 atoms): 10 s on 4 vCPUs (AMD EPYC).", "r²SCAN single point, 7 runs (12 atoms): from 10 s (192 k-points, light settings) to 20 s (192 k-points, spin-polarised, light settings) on 4 vCPUs (AMD EPYC), summing to 1.8 min.", "r²SCAN single point, 10 runs: from 11 s (12 atoms, 600 k-points) to 36 s (24 atoms, 96 k-points, spin-polarised, light settings) on 16 vCPUs (AMD EPYC), summing to 3.0 min.", "r²SCAN relaxation (12 atoms, 288 k-points, 5 steps): 10 s on 16 vCPUs (AMD EPYC).", "r²SCAN single point with band energies, 2 runs (12 atoms, 288 k-points): 13 s (bands at 231 k-points) and 31 s (bands at 725 k-points) on 16 vCPUs (AMD EPYC).", "r²SCAN single point with band energies, 2 runs (12 atoms, 288 k-points): 15 s (bands at 13 k-points) and 16 s (bands at 9 k-points) on 4 vCPUs (AMD EPYC).", "Together these used 73 vCPU-minutes."]}}